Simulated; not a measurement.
{"formula": "GdNi2As2", "space_group": "I4/mmm", "property": "optical response and colour of a metal", "method": {"name": "r²SCAN", "program": "dft", "known_error": "In our tests on 21 metals, its reflectance near 633 nm missed the measured one by 4 percentage points in the median, but by 19 to 28 in copper, TiN and AuAl₂, and in an earlier test by 38 in VN."}, "notes": ["The spectrum is that of independent particles, without local fields or spin–orbit coupling. The free electrons' damping isn't calculated, but taken as 0.1 eV. The transitions between bands are smeared by 0.1 eV, and their lifetimes, which would smooth peaks and dips, are left out.", "A reflectance is a flat surface's at normal incidence, and the colour is that of its mirror reflection in daylight. They and ε are means over polarisations. The film is free-standing and has that mean ε, and the sunlight is AM1.5G. The sphere is far smaller than the wavelength, and a value for a range is a mean over photon energy.", "These are the figures of the magnetic order that is given, and can change much with that order. The plasma energy and colour can be far off if the moments are false. r²SCAN misplaces the f levels of Gd, so the transitions from or to them are unreliable.", "The lowest plasmon is taken as the first energy at which ε₁ rises through zero with an ε₂ under 2, or under 5 if that zero is sharp. The strongest peak of energy loss can lie far higher. Over 8 eV ε₁ often grazes zero, so the plasmon can be many eV wide, and another zero could have counted. Its energy hasn't been tested against measurement.", "The remaining notes are on the crystal's structure and ground state.", "A real form can lie above another if it is made at high pressure or temperature. DFT can also misrank two forms, as r²SCAN puts rutile above anatase, and hcp Co above bcc.", "r²SCAN can choose the wrong magnetic order in a metal."], "caution": "The crystal's structure or ground state is in some doubt; see the notes after the results.", "structure": {"cell": {"a": 4.035, "c": 9.872}, "sites": [["Gd", "2a", 0, 0, 0], ["Ni", "4d", 0, 0.5, 0.25], ["As", "4e", 0, 0, 0.3694]], "relaxed_in": "r²SCAN", "starting_structure": "a calculated one from the Materials Project"}, "values": {"unscreened_plasma_energy_of_free_electrons_eV": 4.01, "least_unscreened_plasma_energy_over_polarisations_eV": 3.82, "polarisation_of_plasmon_and_onset": "along c", "lowest_plasmon_eV": 17.57, "interband_onset_eV": null, "reflectance_percent": {"450 nm": 40, "550 nm": 48, "633 nm": 53, "650 nm": 54}, "permittivity_at_633_nm": {"ε1": -0.97, "ε2": 15}, "interband_ε2": {"0.5 eV": 40, "0.75 eV": 46, "1 eV": 37, "1.25 eV": 23, "1.5 eV": 19, "2 eV": 15, "3 eV": 10, "5 eV": 8.1}, "plasmonic_quality_−ε1/ε2_at_633_nm": 0.06, "colour_CIELAB": {"L*": 75, "a*": 2, "b*": 8, "C*": 9}, "sunlight_absorbed_by_an_opaque_piece_percent": 45, "daylight_through_a_10_nm_film_percent": 33, "width_of_hyperbolic_range_eV": 0.0, "absorption_of_a_small_sphere_in_water_um2_per_um3": {"400 to 700 nm": 19, "700 to 1350 nm": 5.5}, "mean_interband_ε2_from_800_to_2500_nm": 34}, "ground_state": {"method": "r²SCAN", "program": "dft", "energy_above_hull_meV_per_atom": 44, "magnetic_order": "antiferromagnetic"}, "notes_on_the_results": {"notes": ["The free electrons' plasma energy is 4.01 eV (3.9 across c and 4.3 along c). The plasmon is given for light polarised along c, where the crystal conducts best. That polarisation's ε₁ first rises through zero at 0.46 eV, but with an ε₂ of 89 that is too damped to count as a plasmon. The lowest zero that is sharp, or has little loss, is the plasmon at 17.57 eV.", "Up to 8 eV, the mean ε₂ of the transitions between bands has local peaks of 50 at 0.7 eV, 10 at 4.7 eV and 11 at 6.1 eV. For light polarised along c, the ε₂ of the transitions between bands is already over 1 at 0.3 eV, the lowest energy that is looked at, so no onset is given. A clear window, in which it stays under 1 just above the plasmon, is looked for only where the plasmon lies under 5 eV.", "At 633 nm, by axis, ε is 2.1 + 18i across c and −7.1 + 11i along c. Depending on the polarisation, the reflectance runs from 49 to 61%, a contrast of 12 points.", "The absorption of a small sphere of it in water has no strong, clear peak between 0.5 and 5 eV, but rises to 46 μm² per μm³ by 5 eV. The sphere's plasmon needs ε₁ near −3.5 and a small ε₂.", "From 0.77 eV to 2.66 eV, ε₁ is negative for one polarisation and positive for another, and that is the widest of several such stretches. But to count as hyperbolic it has to be larger in size than ε₂ in both, and no such range is 0.05 eV wide. Within that stretch it comes nearest at 1.46 eV, where ε is 5.8 + 19i across c and −17 + 20i along c.", "The remaining notes are on the crystal's structure and ground state.", "Another structure of this formula, one built by analogy with a form of SmNi₂As₂, in space group P4/nmm, lies 24 meV per atom below the crystal."]}, "run_times": {"this_property": ["r²SCAN single point with independent-particle optics (10 atoms, 576 k-points, 93 empty bands, spin-polarised): 50 min on 16 vCPUs (AMD EPYC)."]}}